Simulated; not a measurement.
{"formula": "V4Ru5Ga", "space_group": "P4/mmm", "property": "Mössbauer parameters", "of": {"nucleus": "99Ru"}, "method": {"name": "r²SCAN", "program": "dft", "known_error": "In our tests its isomer shifts missed 11 measured ones by 0.06 mm/s on average, of a range of 1.9."}, "notes": ["The parameters are for atoms at rest. Velocities are for the γ ray of 89.4 keV. The coupling is eQVzz, for the excited level's tabulated quadrupole moment Q of +231 mb (Stone, IAEA, INDC(NDS)-0833, 2021). A site's number counts its element's sites in the structure's order.", "The hyperfine field rests on the calculated magnetic order, leaves out its orbital and dipolar parts, which can be as large, and isn't given as a value. In our tests on two oxides, with parallel spins, it was 0.9 and 2.9 times the measured one.", "The isomer shift is against Ru metal, from the density at the nucleus by a straight line that is fitted to the measured shifts of 11 sites. Four of those are complex ions, which we calculated in salts of our own choice. We haven't compared this nucleus's calculated couplings with measured ones.", "The gradients are those of the magnetic state, whose order, uneven filling of the orbitals or slight distortion can give a site a gradient or an asymmetry that the structure's symmetry forbids.", "The remaining notes are on the crystal's structure and ground state.", "r²SCAN can give a metal moments that are too large, or that the real one lacks, and can choose the wrong order."], "caution": "The crystal's structure or ground state is in some doubt; see the notes after the results.", "values": {"sites": {"Ru1": {"isomer_shift_mm_per_s": 0.07, "quadrupole_coupling_mm_per_s": -0.1, "Vzz_1e21_V_per_m2": -1.24, "asymmetry": 0, "Vzz_axis": "along c", "contact_hyperfine_field_T": null}, "Ru2": {"isomer_shift_mm_per_s": 0.07, "quadrupole_coupling_mm_per_s": -0.06, "Vzz_1e21_V_per_m2": -0.72, "asymmetry": 0, "Vzz_axis": "along c", "contact_hyperfine_field_T": null}, "Ru3": {"isomer_shift_mm_per_s": -0.22, "quadrupole_coupling_mm_per_s": -0.17, "Vzz_1e21_V_per_m2": -2.14, "asymmetry": 0, "Vzz_axis": "along c", "contact_hyperfine_field_T": null}}, "mean_isomer_shift_mm_per_s": -0.05}, "structure": {"cell": {"a": 2.993, "c": 14.966}, "sites": [["V", "2g", 0, 0, 0.1007], ["V", "2g", 0, 0, 0.3028], ["Ru", "1c", 0.5, 0.5, 0], ["Ru", "2h", 0.5, 0.5, 0.1972], ["Ru", "2h", 0.5, 0.5, 0.3969], ["Ga", "1b", 0, 0, 0.5]], "relaxed_in": "r²SCAN", "starting_structure": "a calculated one from the Alexandria database"}, "ground_state": {"method": "r²SCAN", "program": "dft", "energy_above_hull_meV_per_atom": 35, "magnetic_order": "ferromagnetic", "kind_of_order_is_decided_in_this_method": false}, "notes_on_the_results": {"notes": ["At Ru1 the calculation gives a contact hyperfine field of −4.7 T, counted as positive along the crystal's net spin moment.", "At Ru2 the calculation gives a contact hyperfine field of −4.7 T, counted as positive along the crystal's net spin moment.", "At Ru3 the calculation gives a contact hyperfine field of +2.6 T, counted as positive along the crystal's net spin moment.", "By Löwdin's projections, Ru1's d orbitals hold 7.35 electrons, and dxy + dx²−y² − (dxz + dyz)/2 − dz² is 0.00, with z along the axis of Vzz; Ru2's d orbitals hold 7.34 electrons, and dxy + dx²−y² − (dxz + dyz)/2 − dz² is +0.01, with z along the axis of Vzz; Ru3's d orbitals hold 7.43 electrons, and dxy + dx²−y² − (dxz + dyz)/2 − dz² is −0.04, with z along the axis of Vzz. These counts move charge from anions to cations, so they compare only between sites with like neighbours, and to about 0.03 electron. A positive imbalance makes Vzz more positive, but uneven p orbitals, which aren't counted, often outweigh it.", "The remaining notes are on the crystal's structure and ground state.", "The magnetic order is undecided, since the lowest states are too close to rank with confidence."]}, "run_times": {"this_property": ["r²SCAN single point with electric field gradients, 2 runs (10 atoms, spin-polarised): 51 s (1,350 k-points) and 92 s (2,888 k-points) on 16 vCPUs (AMD EPYC).", "r²SCAN single point (10 atoms, 676 k-points, spin-polarised): 1.7 min on 4 vCPUs (AMD EPYC).", "Together these used 45 vCPU-minutes."]}}